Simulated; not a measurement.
{"formula": "TlCr3S5", "space_group": "C2/m", "property": "lattice thermal conductivity", "of": {"temperature_K": 300}, "method": {"name": "the phonons' Boltzmann equation with three-phonon, four-phonon and isotope scattering but none by spins, and wave-like tunnelling between branches, on forces from r²SCAN", "program": "The DFT code, phono3py 4.13 and FourPhonon 1.3, with our own scripts for the force constants", "known_error": "In our test of r²SCAN near 300 K on 44 crystals that are bonded in three dimensions, it lay typically 13% above single crystals' measured values and 50% above polycrystals', and one in ten was off by a factor of 2. None of those was a metal or a magnet, or held hydrogen."}, "notes": ["The crystal is taken as perfectly ordered, and any mixing of its elements on one kind of site, as in a solid solution, would usually lower the conductivity, and greatly if their masses differ widely.", "The conductivity is a mean over directions, for the perfect lattice as it is at 0 K, whether or not that survives to this temperature.", "The force constants were fitted to the forces in 78 randomly displaced supercells, with Born charges found by perturbation theory with PBEsol+U, on the crystal as relaxed in that, with a U of 2.8 eV on Cr.", "The forces are those of the ferrimagnetic state that was calculated, at 0 K. Heat that the spins carry is left out, and so is their scattering of phonons. That scattering would lower the lattice's part, above all where the spins are disordered. In our test at 300 K, MnF₂, MnO and MnTe, and NiO and Fe₂O₃ with a U, came out at 0.7 to 1.4 times their measured conductivities, but Cr₂O₃ at 3.4 times.", "The strongest bonds set the cubic forces' share, which says little of a loosely held atom.", "The carriers' medians are weighted by the heat that each mode carries, and that of the free path needn't be the product of the other two. These medians follow whichever modes still carry the heat, so more scattering can raise them.", "The carriers' speed along a direction is only its part that way, and the figures that name no direction are of the mean.", "Branches are counted from the lowest at each wavevector.", "The phonons' mesh has 390 wavevectors, and a listed mode's share of the heat is that of all its equivalent wavevectors together. The modes nearest Γ also stand for the longer waves that the mesh misses, so their shares, and those of the lowest frequencies, depend on the mesh. The four-phonon rates are sampled at random, so the lifetime and share of a mode that is scattered mostly that way can be far off.", "Tunnelling between branches is in the conductivity, and is left out of the shares of the heat and of the medians.", "The heat capacity and the diffusivity too are the vibrations' alone.", "Wavevectors q are in the reciprocal axes of the conventional cell.", "The vibrations are calculated without spin–orbit coupling, which can shift them with such heavy atoms.", "The remaining notes are on the crystal's structure and ground state.", "r²SCAN can choose the wrong magnetic order, or give one to a crystal that really has none."], "caution": "The crystal's structure or ground state is in some doubt; see the notes after the results.", "values": {"conductivity_W_per_m_K": 3.0, "conductivity_by_axis_W_per_m_K": {"a": 1.2, "b": 6.2, "c": 1.9}, "principal_conductivities_W_per_m_K": [0.88, 1.9, 6.2], "isotopically_pure_conductivity_W_per_m_K": 3.0, "conductivity_in_100_nm_grains_W_per_m_K": 2.7, "conductivity_by_axis_within_one_100_nm_grain_W_per_m_K": {"a": 0.97, "b": 5.6, "c": 1.6}, "frequency_below_which_heat_is_carried_in_100_nm_grains_cm-1": {"50%": 129, "90%": 209}, "percent_of_heat_by_the_lowest_three_branches_in_100_nm_grains": 5, "lattice_thermal_diffusivity_mm2_per_s": 1.5, "isochoric_heat_capacity_MJ_per_m3_K": 1.93, "heat_carriers": {"median_free_path_nm": 8.5, "median_speed_km_per_s": 2.1, "median_lifetime_ps": 4.2, "percent_of_heat_capacity_that_carries_half_the_heat": 6.1}, "heat_carriers_along_the_best_direction": {"median_speed_km_per_s": 2.0, "median_lifetime_ps": 4.0, "percent_of_heat_capacity_that_carries_half_the_heat": 5.5}, "heat_carriers_along_the_worst_direction": {"median_speed_km_per_s": 0.94, "median_lifetime_ps": 4.6, "percent_of_heat_capacity_that_carries_half_the_heat": 1.3}, "frequency_below_which_heat_is_carried_cm-1": {"50%": 126, "90%": 204}, "percent_of_heat_by_frequency_cm-1": {"0 to 50": 12, "50 to 100": 15, "100 to 150": 40, "150 to 200": 21, "200 to 250": 6, "250 to 300": 2, "over 300": 3}, "percent_of_heat_by_branch": {"1": 2, "2": 5, "3": 1, "4": 4, "5": 0, "6": 0, "7 to 54": 89}, "modes_that_carry_the_most_heat": [{"branch": 2, "at": "q = (1/3, 0, −1/5)", "equivalent_wavevectors": 2, "frequency_cm-1": 15, "speed_km_per_s": 2.1, "lifetime_ps": 75, "percent_of_heat": 1.2}, {"branch": 4, "at": "q = (1/3, 0, −1/5)", "equivalent_wavevectors": 2, "frequency_cm-1": 25, "speed_km_per_s": 3.2, "lifetime_ps": 28, "percent_of_heat": 1.0}, {"branch": 10, "at": "q = (1/3, 2/13, −1/5)", "equivalent_wavevectors": 4, "frequency_cm-1": 100, "speed_km_per_s": 5.5, "lifetime_ps": 5.9, "percent_of_heat": 0.9}, {"branch": 2, "at": "q = (1/3, 0, 0)", "equivalent_wavevectors": 2, "frequency_cm-1": 15, "speed_km_per_s": 1.9, "lifetime_ps": 61, "percent_of_heat": 0.9}, {"branch": 2, "at": "q = (0, 1/13, 0)", "equivalent_wavevectors": 2, "frequency_cm-1": 20, "speed_km_per_s": 2.3, "lifetime_ps": 35, "percent_of_heat": 0.8}, {"branch": 4, "at": "q = (1/3, 0, 0)", "equivalent_wavevectors": 2, "frequency_cm-1": 25, "speed_km_per_s": 2.8, "lifetime_ps": 27, "percent_of_heat": 0.8}, {"branch": 10, "at": "q = (0, 2/13, 1/5)", "equivalent_wavevectors": 4, "frequency_cm-1": 103, "speed_km_per_s": 5.0, "lifetime_ps": 4.5, "percent_of_heat": 0.6}, {"branch": 11, "at": "q = (1/3, 2/13, −2/5)", "equivalent_wavevectors": 4, "frequency_cm-1": 112, "speed_km_per_s": 5.0, "lifetime_ps": 4.7, "percent_of_heat": 0.6}], "heat_capacity_weighted_anharmonic_linewidth_percent_of_frequency": 2.6, "cubic_forces_at_classical_thermal_displacements_percent_of_harmonic": 16, "four_phonon_percent_of_heat_carrying_phonons_scattering": 18, "tunnelling_percent_of_conductivity": 7}, "structure": {"cell": {"a": 19.435, "b": 3.501, "c": 12.006, "beta": 122.22}, "sites": [["Tl", "4i", 0.2372, 0, 0.3238], ["Cr", "2a", 0, 0, 0], ["Cr", "2c", 0, 0, 0.5], ["Cr", "4i", 0.3364, 0, 0.1122], ["Cr", "4i", 0.4866, 0, 0.7273], ["S", "4i", 0.0763, 0, 0.8933], ["S", "4i", 0.0911, 0, 0.4179], ["S", "4i", 0.2443, 0, 0.8818], ["S", "4i", 0.4204, 0, 0.8462], ["S", "4i", 0.422, 0, 0.3505]], "relaxed_in": "r²SCAN", "starting_structure": "a calculated one from the Materials Project"}, "ground_state": {"method": "r²SCAN", "program": "dft", "energy_above_hull_meV_per_atom": 0, "magnetic_order": "ferrimagnetic", "kind_of_order_is_decided_in_this_method": false}, "notes_on_the_results": {"notes": ["The direction of the lowest principal value lies 2° from the normal to b and c.", "The conductivity would be 29% higher without four-phonon scattering, and 1% higher in the relaxation-time approximation.", "Our own correction for the longest sound waves, which phono3py's mesh samples poorly, gives 3% of the conductivity.", "The grains' walls are taken to scatter every phonon. The conductivity in grains includes 0.21 W/(m K) of tunnelling, which was calculated again with the walls' scattering added to the modes' widths. The values by axis within one grain include tunnelling.", "Tunnelling isn't calculated again for the mean values without four-phonon scattering and with one isotope of each element, but is held at 0.21 W/(m K).", "By the fitted force constants, the lowest optical mode at Γ is 23 cm⁻¹, moving the atoms mostly along b, with 100% of its kinetic energy on Tl; and the lowest mode of the waves that double the cell, at q = (1/2, 1/2, 1/2), is 19 cm⁻¹, moving the atoms mostly along a, with 100% of its kinetic energy on Tl. Under 40 cm⁻¹ the fit can be off by tens of cm⁻¹, and can hide a weak instability. A mode can be low because its atoms are heavy, so these shares needn't show which atom is held most loosely.", "A separate calculation of its harmonic spectrum, by frozen waves, found no imaginary mode at its own wavevectors.", "The remaining notes are on the crystal's structure and ground state.", "The magnetic order is undecided, since the lowest states are too close to rank with confidence.", "Against the structure on which the magnetic orders were first compared, the lowest one's relaxation shifts atoms by up to 0.09 Å.", "Without a U, the gap in r²SCAN of a compound with moments on an open d shell can be several times too narrow."]}, "run_times": {"this_property": ["Drawing of randomly displaced supercells: 1 s on 4 vCPUs (Intel Xeon).", "r²SCAN single point, 82 runs (spin-polarised): from 13 s (54 atoms, 5 k-points) to 1.9 min (90 atoms, 18 k-points) on 16 vCPUs (AMD EPYC), summing to 51 min.", "PBEsol+U single point, 3 runs (18 atoms, spin-polarised): from 12 s (24 k-points, light settings) to 16 s (40 k-points) on 4 vCPUs (AMD EPYC), summing to 42 s.", "PBEsol+U single point (18 atoms, 160 k-points, spin-polarised): 19 s on 16 vCPUs (AMD EPYC).", "PBEsol+U relaxation, 2 runs (18 atoms, spin-polarised): 19 s (144 k-points, 2 steps) and 25 s (81 k-points, 7 steps) on 16 vCPUs (AMD EPYC).", "PBEsol+U search for the lowest filling of the orbitals (18 atoms, 12 k-points, spin-polarised, light settings): 11 s on 4 vCPUs (AMD EPYC).", "PBEsol+U single point with band energies, 3 runs (18 atoms, 144 k-points, spin-polarised): from 15 s (bands at 15 k-points) to 38 s (bands at 140 k-points) on 16 vCPUs (AMD EPYC), summing to 76 s.", "PBEsol+U DFPT permittivity and Born charges with their ground state (18 atoms, 81 k-points, further k-points of its own for the field's response, spin-polarised): 2.1 min on 16 vCPUs (AMD EPYC).", "phono3py and FourPhonon, phonon Boltzmann transport with three-phonon scattering and randomly sampled four-phonon processes, after a fit of force constants to given forces (18 atoms, 390 three-phonon q-points): 8.4 min on 16 vCPUs (AMD EPYC).", "Together these used 17 vCPU-hours."]}}